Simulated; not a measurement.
{"formula": "AgIn0.5Sc0.5O2", "space_group": "R-3m", "property": "random alloy", "of": {"alloy": "AgIn1-xScxO2", "x": 0.5}, "method": {"name": "r²SCAN on a special quasirandom cell of 120 atoms, at 0 K and without the entropy of mixing; the gap is HSE06's without spin–orbit coupling, self-consistent on one k-point, plus what a dense mesh adds in the end members, and with degenerate band edges averaged", "program": "The DFT code, and icet 4.0 for the arrangement", "known_error": "In our tests on 80 compounds of Cu or Ag, HSE06 missed the measured gap by 0.35 eV on average, and was usually too narrow; in 15 alloys, mostly of tetrahedral semiconductors, its bowing was 0.2 eV off on average."}, "notes": ["The distances are means over each shared site's 6 nearest atoms.", "Coordinates of k are in the reciprocal axes of the conventional cell."], "values": {"band_gap_eV": 2.6, "band_gap_with_spin_orbit_eV": 2.59, "gap_type": "indirect", "valence_top_at": "near k = (0.25, 0.35, 1.16)", "conduction_bottom_at": "Γ", "least_direct_gap_at_the_points_calculated_eV": 4.56, "bowing_at_this_x_eV": 0.19, "end_members_gaps_in_this_structure_eV": {"AgInO2": 1.62, "AgScO2": 3.51}, "mixing_energy_meV_per_atom": 15.6, "interaction_parameter_eV_per_shared_site": 0.25, "formation_energy_eV_per_atom": -1.855, "density_g_per_cm3": 6.38, "volume_Å3_per_atom": 14.29, "volume_above_vegards_law_percent": 0.2, "mean_nearest_neighbour_distances_Å": {"In–O": 2.18, "Sc–O": 2.12}}, "structure": {"cell": {"a": 3.245, "c": 18.799}, "sites": [["Ag", "3a", 0, 0, 0], [{"In": 0.5, "Sc": 0.5}, "3b", 0, 0, 0.5], ["O", "6c", 0, 0, 0.1106]], "relaxed_in": "r²SCAN", "starting_structure": "one between the relaxed AgInO2 and AgScO2, both begun in the structure of AgInO2, which is a measured one from the Crystallography Open Database"}, "ground_state": {"method": "r²SCAN", "program": "dft", "energy_above_hull_meV_per_atom": 16}, "notes_on_the_results": {"notes": ["The bowing is of the gap from near k = (0.25, 0.35, 1.16) to Γ, which is 1.63 eV in AgInO2 and 3.66 in AgScO2.", "The structure is the supercell's average, in AgInO2's symmetry, and the atoms lie up to 0.08 Å from its sites. A learned potential took the relaxation's first steps, and DFT finished it.", "The formation energy is relative to fcc Ag, hcp Sc (ferromagnetic in r²SCAN, unlike the real metal; the moments lower that metal by about 40 meV per Sc atom), tetragonal In and O₂ molecules."]}, "run_times": {"this_property": ["r²SCAN single point, 6 runs: from 3 s (4 atoms, 196 k-points, spin-polarised) to 10 s (8 atoms, 128 k-points, spin-polarised, light settings) on 4 vCPUs (AMD EPYC), summing to 33 s.", "r²SCAN relaxation (4 atoms, 432 k-points, 5 steps): 5 s on 4 vCPUs (AMD EPYC).", "r²SCAN single point with band energies, 2 runs (4 atoms, 400 k-points): 5 s (bands at 33 k-points) and 9 s (bands at 214 k-points) on 4 vCPUs (AMD EPYC).", "The learned potential PET-MAD, first guess at the structure, which DFT may not use (4 atoms): 11 s on 4 vCPUs (AMD EPYC).", "r²SCAN single point, 4 runs (4 atoms): from 6 s (722 k-points) to 9 s (240 k-points) on 4 vCPUs (Intel Xeon), summing to 30 s.", "r²SCAN relaxation, 3 runs (4 atoms): from 9 s (196 k-points, 5 steps) to 10 s (100 k-points, 6 steps) on 4 vCPUs (Intel Xeon), summing to 28 s.", "r²SCAN relaxation (120 atoms, 2×2×2 k-mesh, 4 steps): 2.5 min on 16 vCPUs (Intel Xeon).", "r²SCAN single point with band energies, 4 runs (4 atoms): from 6 s (196 k-points, bands at 33 k-points) to 9 s (196 k-points, bands at 151 k-points) on 4 vCPUs (Intel Xeon), summing to 27 s.", "r²SCAN single point with band energies (120 atoms, 1 k-point, bands at 19 k-points): 3.9 min on 16 vCPUs (Intel Xeon).", "The learned potential PET-MAD, relaxations of the shaken end members, with the choice of their supercell (120 atoms): 70 s on 4 vCPUs (AMD EPYC).", "HSE06 single point with band energies, 4 runs (4 atoms, bands at 6 k-points): from 8 s (196 k-points) to 14 s (30 k-points) on 16 vCPUs, summing to 45 s.", "icet and the learned potential PET-MAD, search for a special quasirandom structure, and its relaxation to start DFT from (120 atoms): 46 s on 4 vCPUs (AMD EPYC).", "r²SCAN+SOC single point with band energies, 2 runs (4 atoms, 30 k-points, bands at 6 k-points): 9 to 12 s each on 4 vCPUs (Intel Xeon).", "HSE06 single point with unfolded bands (120 atoms, 1 k-point, bands at 5 k-points): 50 min on 32 vCPUs (Intel Xeon).", "Together these used 29 vCPU-hours.", "Its runs, timed or not, include those on its pure end members."]}}